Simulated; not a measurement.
{"formula": "Y2H4S", "space_group": "R-3m", "property": "effective masses", "method": {"name": "r²SCAN without spin–orbit coupling or phonons, as the bare bands' conductivity masses, averaged over each edge's carriers at 300 K", "program": "The DFT code and BoltzTraP2 26.3.1", "known_error": "In our tests against HSE06 with spin–orbit coupling, r²SCAN's mean masses were 8% off for the electrons of 12 semiconductors and 13% off for the holes of nine, which were mostly too light."}, "notes": ["A carrier's mass is the harmonic mean over directions.", "The distance to the next band is the least at one k-point, among the states within 0.1 eV of the edge.", "Coordinates of k are in the reciprocal axes of the conventional cell.", "The remaining notes are on the crystal's structure and ground state.", "The gap in r²SCAN is typically 20 to 30% too narrow, by our tests."], "structure": {"cell": {"a": 3.718, "c": 20.879}, "sites": [["Y", "6c", 0, 0, 0.2438], ["H", "6c", 0, 0, 0.1374], ["H", "6c", 0, 0, 0.4323], ["S", "3a", 0, 0, 0]], "relaxed_in": "r²SCAN", "starting_structure": "a calculated one from the Alexandria database"}, "values": {"electron_mass_mₑ": 0.55, "electron_masses_by_direction_mₑ": {"in the ab plane": 0.65, "along c": 0.42}, "electron_density_of_states_mass_mₑ": 1.8, "effective_density_of_conduction_states_at_300_K_per_cm3": 6.3e+19, "conduction_bottom_at": "near k = (0.14, 0.14, 0)", "distance_to_the_next_conduction_band_eV": 0.0, "hole_mass_mₑ": 0.16, "hole_masses_by_direction_mₑ": {"in the ab plane": 0.11, "along c": 1.6}, "hole_density_of_states_mass_mₑ": 0.25, "effective_density_of_valence_states_at_300_K_per_cm3": 3.1e+18, "valence_top_at": "Γ", "distance_to_the_next_valence_band_eV": 1.97}, "ground_state": {"method": "r²SCAN", "program": "dft", "energy_above_hull_meV_per_atom": 0, "magnetic_order": "none"}, "run_times": {"this_property": ["r²SCAN single point with band energies, 7 runs (7 atoms, 108 k-points): from 3 s (bands at 1 k-point) to 7 s (bands at 320 k-points) on 4 vCPUs (AMD EPYC), summing to 35 s.", "BoltzTraP2, band interpolation and Boltzmann transport (7 atoms, 3 bands, 645 irreducible k-points): 36 s on 4 vCPUs (Intel Xeon).", "Together these used 4.7 vCPU-minutes."]}}